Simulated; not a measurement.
{"formula": "Ra3ZnGe2O8", "space_group": "P-3m1", "property": "relaxed structure and formation energy", "method": {"name": "r²SCAN", "program": "dft", "known_error": "On oxides and halides in our tests, it missed measured formation enthalpies by 0.07 eV per atom and volumes by 1% on average."}, "notes": ["The values with spin–orbit coupling rest on a further run, with no atom moved. All the others leave it out.", "The hull is built from a list of measured and predicted phases of these elements, in the same method. Most of those were relaxed by a learned potential and then loosely by DFT, which in a few left the potential's cell as it was.", "A label such as Ra1 counts that element's sites, in the structure's order.", "The formation energy is relative to bcc Ra, hcp Zn, diamond Ge and O₂ molecules.", "Our list of phases has no other structure of this formula, so none was compared.", "Nearly all the compounds of Ra from which the hull is built are copies of like elements' compounds, so a missing competing phase is likelier than usual.", "Radium has no stable isotope, so this crystal is radioactive.", "The gap in r²SCAN is typically 20 to 30% too narrow, by our tests."], "values": {"formation_energy_eV_per_atom": -2.37, "energy_above_hull_meV_per_atom": 53, "cohesive_energy_eV_per_atom": 4.97, "band_gap_eV": 3.63, "gap_is_direct": false, "least_direct_gap_eV": 3.76, "density_g_per_cm3": 7.6, "volume_Å3_per_atom": 15.87, "magnetic_order": "none", "formation_energy_with_spin_orbit_eV_per_atom": -2.369, "band_gap_with_spin_orbit_eV": 3.6, "least_direct_gap_with_spin_orbit_eV": 3.6, "dimensions_of_bonding": 3, "is_polar": false, "nearest_neighbours_Å": {"Ge–O": 1.72, "Zn–O": 2.17, "Ra–O": 2.59}, "neighbours": {"Ra1": "12 O (6 at 2.99 and 6 at 3.36 Å)", "Ra2": "10 O (1 at 2.59, 6 at 2.91 and 3 at 3.07 Å)", "Zn": "6 O at 2.17 Å [ZnO₆ octahedron, angles 86 to 94°]", "Ge": "4 O (1 at 1.72 and 3 at 1.78 Å) [GeO₄ tetrahedron]", "O1": "1 Ge at 1.72 Å and 4 Ra (1 at 2.59 and 3 at 3.36 Å)", "O2": "1 Ge at 1.78 Å, 1 Zn at 2.17 Å (Ge–O–Zn 164°) and 4 Ra (2 at 2.91, 1 at 2.99 and 1 at 3.07 Å)"}, "shortest_distances_of_other_pairs_Å": {"Ra–Ge": 3.27, "Ra–Zn": 3.59, "Zn–Ge": 3.92}, "lowest_mixture_of_other_formulas": [{"formula": "Ra2GeO4", "space_group": "Pnma", "share_of_atoms": 0.5, "formation_energy_eV_per_atom": -2.623, "structure_is_by_analogy": true}, {"formula": "Ra2ZnGe2O7", "space_group": "P-42_1m", "share_of_atoms": 0.429, "formation_energy_eV_per_atom": -2.32, "structure_is_by_analogy": true}, {"formula": "ZnO", "space_group": "P6_3mc", "share_of_atoms": 0.071, "formation_energy_eV_per_atom": -1.636, "structure_is_from": "the Materials Project"}], "energy_above_that_mixture_meV_per_atom": 53}, "structure": {"cell": {"a": 5.819, "c": 7.576}, "sites": [["Ra", "1a", 0, 0, 0], ["Ra", "2d", "1/3", "2/3", 0.3341], ["Zn", "1b", 0, 0, 0.5], ["Ge", "2d", "1/3", "2/3", 0.7655], ["O", "2d", "1/3", "2/3", -0.0076], ["O", "6i", 0.1697, 0.8303, 0.6764]], "relaxed_in": "r²SCAN", "before_relaxation": {"source": "a guess, made by putting other elements into a known structure and scaling its cell", "space_group": "P-3m1", "cell": {"a": 5.921, "c": 7.597}, "sites": [["Ra", "1a", 0, 0, 0], ["Ra", "2d", "1/3", "2/3", 0.3424], ["Zn", "1b", 0, 0, 0.5], ["Ge", "2d", "1/3", "2/3", 0.7853], ["O", "2d", "1/3", "2/3", 0.0136], ["O", "6i", 0.1731, 0.8269, 0.6926]]}}, "notes_on_the_results": {"notes": ["DFT reaches this structure both by itself and after a learned potential has taken the relaxation's first steps. No distortion of lower symmetry was looked for, except any that an order of spins or orbitals brings, so the crystal may be unstable against one.", "Through its 12 O, Ra1 shares faces with 6 Ra and 2 Zn, edges with 6 Ra and 6 Ge, and corners with 6 Ra. Through its 10 O, Ra2 shares faces with 6 Ra, 3 Zn and 1 Ge, edges with 3 Ge, and corners with 9 Ra and 1 Ge. Through its 6 O, Zn shares faces with 8 Ra, and corners with 6 Ge. Through its 4 O, Ge shares a face with 1 Ra, edges with 6 Ra, and corners with 1 Ra and 3 Zn.", "No moments survive from a start with parallel spins.", "The band gap is indirect, from K to Γ. The least direct gap lies at Γ."]}, "run_times": {"relaxation_and_ground_state": ["The learned potential PET-MAD, first guess at the structure, which DFT may not use (14 atoms): 9 s on 4 vCPUs (Intel Xeon).", "r²SCAN single point, 4 runs (14 atoms): from 8 s (36 k-points) to 45 s (48 k-points, spin-polarised) on 4 vCPUs (Intel Xeon), summing to 1.7 min.", "r²SCAN relaxation, 2 runs (14 atoms): 63 s (48 k-points, 8 steps) and 76 s (36 k-points, 7 steps) on 4 vCPUs (Intel Xeon).", "r²SCAN single point with band energies, 2 runs (14 atoms, 48 k-points): 15 s (bands at 7 k-points) and 19 s (bands at 39 k-points) on 4 vCPUs (Intel Xeon).", "r²SCAN+SOC single point with band energies (14 atoms, 36 k-points, bands at 8 k-points): 32 s on 16 vCPUs (Intel Xeon).", "Together these used 27 vCPU-minutes."]}}